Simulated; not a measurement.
{"formula": "Pd3P2Se6S2", "space_group": "P-3m1", "property": "phonon spectrum", "method": {"name": "harmonic phonons by finite displacements in r²SCAN+rVV10", "program": "The DFT code for the forces and phonopy 4.13 for the interpolation, with our own scripts for the force constants and sums", "known_error": "In our tests of r²SCAN on insulators without moments, the highest optical frequency at Γ, without any longitudinal shift, was typically 1.3% from the measured one (91 crystals) and the entropy at 298 K 1.2% (62), with nine in ten within about 6 and 4%, but one soft polar mode was 30% too low."}, "notes": ["The force constants are from frozen waves at 4 distinct wavevectors, on a superlattice that is at least 14 Å across.", "The LO–TO splitting is from Born charges and ε∞ found by perturbation theory with r²SCAN.", "The optical frequencies at Γ are without the shift of the longitudinal modes.", "The sums over the modes are given whether or not the crystal survives to each temperature, and leave out anharmonicity and thermal expansion.", "An instability between the calculated wavevectors could be missed, as could a weak one to a uniform strain.", "The Debye temperature is that of a Debye spectrum with the same mean frequency, and can lie far from the usual one, which rests on the sound waves.", "The dispersion's lines are in the reciprocal axes of the conventional cell, and run from Γ up to the wave that doubles the primitive cell. A point with * is interpolated, which is least sure for the lowest branches, and can make a real mode imaginary. At ζ = 0 the longitudinal modes have their shift for that direction.", "The remaining notes are on the crystal's structure and ground state.", "The gap in r²SCAN+rVV10 is typically 20 to 30% too narrow, by our tests."], "values": {"has_imaginary_modes": false, "highest_frequency_cm-1": 729, "optical_frequencies_at_gamma_cm-1": [61, 66, 66, 78, 78, 96, 96, 109, 116, 116, 134, 134, 147, 160, 160, 161, 163, 163, 183, 189, 189, 202, 226, 226, 236, 238, 240, 240, 264, 267, 390, 390, 392, 392, 696, 700], "highest_longitudinal_frequency_at_gamma_cm-1": 729, "frequencies_at_zone_boundary_cm-1": {"A": [27, 27, 37, 62, 63, 63, 71, 71, 100, 100, 110, 111, 111, 134, 134, 142, 160, 162, 162, 166, 166, 187, 187, 187, 202, 226, 226, 236, 238, 240, 240, 266, 268, 389, 389, 393, 393, 699, 728], "L": [31, 32, 43, 45, 52, 61, 83, 85, 89, 94, 98, 106, 110, 142, 146, 150, 155, 158, 167, 172, 173, 174, 187, 195, 198, 229, 230, 233, 233, 236, 239, 265, 265, 387, 388, 391, 395, 697, 699], "M": [33, 37, 45, 46, 58, 63, 84, 85, 86, 89, 97, 108, 108, 139, 144, 148, 156, 158, 168, 171, 171, 172, 188, 199, 200, 229, 230, 233, 234, 236, 239, 265, 265, 387, 388, 391, 395, 696, 697]}, "dispersion_cm-1": {"(ζ, 0, 0)": {"ζ = 0": [0, 0, 0, 61, 66, 66, 78, 78, 96, 97, 109, 116, 116, 134, 134, 147, 160, 161, 162, 163, 163, 183, 189, 189, 203, 226, 226, 236, 237, 240, 240, 264, 267, 390, 390, 392, 394, 696, 700], "ζ = 1/4*": [19, 22, 32, 56, 63, 64, 81, 82, 91, 93, 106, 109, 112, 137, 138, 150, 155, 160, 165, 168, 169, 176, 188, 195, 201, 227, 228, 235, 236, 238, 239, 264, 266, 388, 389, 391, 395, 696, 698], "ζ = 1/2": [33, 37, 45, 46, 58, 63, 84, 85, 86, 89, 97, 108, 108, 139, 144, 148, 156, 158, 168, 171, 171, 172, 188, 199, 200, 229, 230, 233, 234, 236, 239, 265, 265, 387, 388, 391, 395, 696, 697]}, "(ζ, ζ, 0)": {"ζ = 0": [0, 0, 0, 61, 66, 66, 78, 78, 96, 97, 109, 116, 116, 134, 134, 147, 160, 161, 162, 163, 163, 183, 189, 189, 203, 226, 226, 236, 237, 240, 240, 264, 267, 390, 390, 392, 394, 696, 700], "ζ = 1/3*": [38, 38, 42, 54, 54, 59, 82, 88, 88, 88, 101, 101, 107, 144, 144, 144, 160, 163, 163, 171, 171, 172, 191, 198, 198, 231, 231, 232, 232, 237, 237, 265, 265, 386, 390, 390, 394, 696, 696], "ζ = 1/2": [33, 37, 45, 46, 58, 63, 84, 85, 86, 89, 97, 108, 108, 139, 144, 148, 156, 158, 168, 171, 171, 172, 188, 199, 200, 229, 230, 233, 234, 236, 239, 265, 265, 387, 388, 391, 395, 696, 697]}, "(0, 0, ζ)": {"ζ = 0": [0, 0, 0, 61, 66, 66, 78, 78, 96, 96, 110, 116, 116, 134, 134, 147, 160, 160, 161, 163, 163, 189, 189, 189, 203, 226, 226, 236, 237, 240, 240, 264, 267, 390, 390, 392, 392, 700, 729], "ζ = 1/4*": [18, 18, 26, 61, 65, 65, 74, 74, 99, 99, 110, 114, 114, 134, 134, 145, 161, 162, 162, 164, 164, 188, 188, 188, 202, 226, 226, 236, 238, 240, 240, 265, 268, 389, 389, 392, 392, 699, 729], "ζ = 1/2": [27, 27, 37, 62, 63, 63, 71, 71, 100, 100, 110, 111, 111, 134, 134, 142, 160, 162, 162, 166, 166, 187, 187, 187, 202, 226, 226, 236, 238, 240, 240, 266, 268, 389, 389, 393, 393, 699, 728]}}, "density_of_states": {"bin_width_cm-1": 40, "percent_of_modes": [7, 10, 17, 11, 18, 16, 5, 0, 0, 10, 0, 0, 0, 0, 0, 0, 0, 5, 0]}, "mean_frequency_cm-1": 201, "mean_frequency_by_element_cm-1": {"Pd": 150, "P": 385, "Se": 162, "S": 210}, "debye_temperature_of_the_mean_frequency_K": 386, "widest_gap_cm-1": 301, "branch_groups": [{"branches": 13, "range_cm-1": [0, 116], "kinetic_energy_percent": {"Se": 37, "Pd": 37, "S": 22}}, {"branches": 12, "range_cm-1": [134, 203], "kinetic_energy_percent": {"Se": 80, "S": 13}}, {"branches": 6, "range_cm-1": [226, 240], "kinetic_energy_percent": {"Pd": 66, "Se": 33}}, {"branches": 2, "range_cm-1": [264, 268], "kinetic_energy_percent": {"Se": 49, "S": 29, "P": 17}}, {"branches": 4, "range_cm-1": [386, 395], "kinetic_energy_percent": {"P": 80, "Se": 18}}, {"branches": 2, "range_cm-1": [696, 729], "kinetic_energy_percent": {"P": 58, "S": 42}}], "zero_point_energy_meV_per_atom": 37.4, "vibrational_free_energy_meV_per_atom": {"50 K": 36, "100 K": 32, "200 K": 12, "298 K": -18, "600 K": -152, "1000 K": -388}, "vibrational_entropy_J_per_K_mol_atoms": {"50 K": 5.0, "100 K": 12.7, "200 K": 25.0, "298 K": 33.7, "600 K": 50.1, "1000 K": 62.6}, "isochoric_heat_capacity_J_per_K_mol_atoms": {"50 K": 7.6, "100 K": 14.7, "200 K": 20.5, "298 K": 22.5, "600 K": 24.2, "1000 K": 24.7}, "isochoric_specific_heat_at_298_K_J_per_g_K": 0.318, "mean_on_site_force_constant_N_per_m": {"Pd": 184, "P": 335, "Se": 152, "S": 164}, "rms_displacement_along_one_axis_at_298_K_Å": {"Pd": 0.121, "P": 0.124, "Se": 0.128, "S": 0.17}, "rms_displacement_along_one_axis_at_0_K_Å": {"Pd": 0.041, "P": 0.05, "Se": 0.045, "S": 0.068}, "rms_displacement_by_axis_at_298_K_Å": {"Pd": {"c": 0.123, "perpendicular to c": 0.12}, "P": {"c": 0.111, "perpendicular to c": 0.13}, "Se": {"c": 0.135, "perpendicular to c": 0.124}, "S": {"c": 0.114, "perpendicular to c": 0.191}}}, "structure": {"cell": {"a": 7.149, "c": 7.353}, "sites": [["Pd", "3e", 0.5, 0, 0], ["P", "2d", "1/3", "2/3", 0.35], ["Se", "6i", 0.175, 0.825, 0.1923], ["S", "2d", "1/3", "2/3", 0.6109]], "relaxed_in": "r²SCAN+rVV10", "starting_structure": "a calculated one, made by putting other elements into a structure from the Materials Project or the Crystallography Open Database and relaxing it with the learned potential PET-OMat"}, "ground_state": {"method": "r²SCAN+rVV10", "program": "dft", "energy_above_hull_meV_per_atom": 13, "magnetic_order": "none"}, "notes_on_the_results": {"notes": ["The zone's boundary is listed only where a wave doubles the cell. The softest mode there has 54% of its kinetic energy on Se and 42% on Pd, and moves the atoms mostly perpendicular to c."]}, "run_times": {"this_property": ["r²SCAN+rVV10 single point (13 atoms, 144 k-points): 22 s on 4 vCPUs (AMD EPYC).", "r²SCAN+rVV10 single point, 42 runs: from 19 s (13 atoms, 144 k-points) to 54 s (26 atoms, 72 k-points) on 16 vCPUs, summing to 27 min.", "r²SCAN DFPT permittivity and Born charges with their ground state (13 atoms, 5×5×5 k-mesh, further k-points of its own for the field's response): 43 s on 16 vCPUs (AMD EPYC).", "phonopy, phonon spectrum and thermal properties from given force constants (13 atoms): 4 s on 4 vCPUs (AMD EPYC).", "phonopy, phonon density of states from given force constants (13 atoms): 3 s on 4 vCPUs (AMD EPYC).", "phonopy, phonon dispersion from given force constants (13 atoms): 2 s on 4 vCPUs (AMD EPYC).", "Together these used 7.5 vCPU-hours."]}}